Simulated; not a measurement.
{"formula": "Mg3Au2Zn2", "space_group": "Cmmm", "property": "Mössbauer parameters", "of": {"nucleus": "197Au"}, "method": {"name": "r²SCAN", "program": "dft", "known_error": "Those of linear gold(I) were 11 to 38% too small, and those of square-planar gold(III) up to 1.9 mm/s off, most of all where the measured one is near zero."}, "notes": ["Spin–orbit coupling is left out, which can move the gradients at and beside Au. In our tests it moved some heavy elements' by next to nothing, and Bi's in Bi₂Se₃ by over half.", "The line was fitted to shifts from −1.47 to +2.45 mm/s, so one outside that range may be further off."], "values": {"sites": {"Au": {"isomer_shift_mm_per_s": null, "quadrupole_splitting_mm_per_s": -1.3, "Vzz_1e21_V_per_m2": -12.2, "asymmetry": 0.17, "Vzz_axis": "along b (along its bonds to Au and Zn)"}}}, "structure": {"cell": {"a": 4.062, "b": 19.103, "c": 3.089}, "sites": [["Mg", "2a", 0, 0, 0], ["Mg", "4i", 0, 0.1533, 0], ["Au", "4j", 0, 0.4233, 0.5], ["Zn", "4j", 0, 0.2852, 0.5]], "relaxed_in": "r²SCAN", "starting_structure": "a calculated one from the Alexandria database"}, "ground_state": {"method": "r²SCAN", "program": "dft", "energy_above_hull_meV_per_atom": 74, "magnetic_order": "none"}, "notes_on_the_results": {"notes": ["The parameters are for atoms at rest. Velocities are for the γ ray of 77.3 keV. The splitting has the sign of eQVzz, for the ground level's tabulated quadrupole moment Q of +547 mb (Stone, IAEA, INDC(NDS)-0833, 2021).", "At Au the isomer shift comes out as +3.43 mm/s.", "By Löwdin's projections in the DFT code, Au's d orbitals hold 9.80 electrons, and dxy + dx²−y² − (dxz + dyz)/2 − dz² is +0.03, with z along the axis of Vzz. These counts move charge from anions to cations, so they compare only between sites with like neighbours, and to about 0.03 electron. A positive imbalance makes Vzz more positive, but uneven p orbitals, which aren't counted, often outweigh it.", "The isomer shift is against a source in Pt, from the density at the nucleus by a straight line that is fitted to the measured shifts of 12 sites. It misses those by nearly a fifth of their range, so the shift isn't given as a value."]}, "run_times": {"this_property": ["r²SCAN single point with electric field gradients (7 atoms, 3,250 k-points): 52 s on 4 vCPUs (Intel Xeon).", "r²SCAN single point with electric field gradients on a coarser k-mesh as a check (7 atoms, 1,536 k-points): 61 s on 4 vCPUs (Intel Xeon).", "r²SCAN single point (7 atoms, 720 k-points): 24 s on 4 vCPUs (Intel Xeon).", "Together these used 9.1 vCPU-minutes."]}}